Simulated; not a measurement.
{"formula": "PtSbP", "space_group": "P2_1/c", "property": "electric field gradients and quadrupole couplings", "method": {"name": "r²SCAN", "program": "dft", "known_error": "In our tests on 74 crystals, 83 quadrupole couplings of various elements lay typically 10% from the measured ones, and within 25% four times in five, though small ones can be far off."}, "notes": ["The gradients are for atoms at rest. Vzz is the tensor's principal value of largest size. A coupling is the size of eQVzz/h, for the isotope's tabulated quadrupole moment Q (Stone, IAEA, INDC(NDS)-0833, 2021).", "Spin–orbit coupling is left out, which can move the gradients at and beside Pt and Sb. In our tests it moved some heavy elements' by next to nothing, and Bi's in Bi₂Se₃ by over half."], "caution": "Some of these results are doubtful; see the notes after them.", "structure": {"cell": {"a": 6.307, "b": 6.125, "c": 6.3, "beta": 103.03}, "sites": [["Pt", "4e", 0.2271, 0.0187, 0.2416], ["Sb", "4e", 0.3455, 0.6197, 0.154], ["P", "4e", 0.1386, 0.125, 0.8603]], "relaxed_in": "r²SCAN", "starting_structure": "a calculated one from the Alexandria database"}, "values": {"sites": {"Pt": {"Vzz_1e21_V_per_m2": null}, "Sb": {"Vzz_1e21_V_per_m2": 10.6, "asymmetry": 0.86, "Vzz_axis": "towards a neighbouring P", "isotope": "121Sb", "quadrupole_coupling_size_MHz": 139, "highest_NQR_line_MHz": 37.7}, "P": {"Vzz_1e21_V_per_m2": 2.85, "asymmetry": 0.4}}}, "ground_state": {"method": "r²SCAN", "program": "dft", "energy_above_hull_meV_per_atom": 104, "magnetic_order": "none"}, "notes_on_the_results": {"notes": ["In 10²¹ V/m², Vzz comes out as −5.38 (asymmetry 0.77) at Pt. That isn't given as a value, since it's what is left of large parts that cancel, on which our codes have disagreed.", "By Löwdin's projections, Sb's p orbital along the axis of Vzz holds 0.94 electrons, and the two across it 1.14 each on average. These counts move charge from anions to cations, so they compare only between sites with like neighbours, and to about 0.03 electron. In our tests such counts followed large changes of a gradient, but not always those of about 10%.", "At P, a coarser mesh of k-points may change the gradient by up to a quarter, or by 0.04 × 10²¹ V/m² where it is small.", "Where the asymmetry is near 1, Vzz's sign and axis say little.", "The remaining notes are on the crystal's structure and ground state.", "Another structure of this formula, one built by analogy with a form of PtBiSb, in space group P2_13, lies 22 meV per atom below the crystal."]}, "run_times": {"this_property": ["r²SCAN single point with electric field gradients, 2 runs (12 atoms): 7 s (384 k-points) and 37 s (768 k-points) on 16 vCPUs.", "r²SCAN single point (12 atoms, 384 k-points): 26 s on 16 vCPUs (Intel Xeon).", "Together these used 19 vCPU-minutes."]}}